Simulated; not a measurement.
{"formula": "NiRu2B2", "space_group": "P4/mbm", "property": "orbital make-up of the electronic states", "method": {"name": "r²SCAN, with Löwdin's projections of the states", "program": "our DFT code", "known_error": "In our tests on 61 crystals, our DFT code and VASP agreed within 0.05 eV on a centre and 1 point on a share nine times in ten, but another choice of orbitals often changes a share by 10 to 60% of itself, and typically moves a centre by 0.1 eV, or by 0.3 for an early metal's d and 0.7 for a metal's p."}, "notes": ["Our DFT code projects the states on free atoms' orbitals, made orthogonal by Löwdin's method, and our own script averages over energy, so counts and shares are approximate.", "A shell's centre is the mean energy of the middle 80% of its filled states, over all its element's atoms, and its marks are the means around their 10% and 90% points. Its count includes its share of the bonds, so a formally empty shell has one too.", "Energies are from the Fermi level, and states are counted down to −12 eV, or −17 for B 2p. A shell may have gaps between its marks, so its centre is a mean and needn't be a level. Weight in a distant band can pull a mark far out, and the centre too.", "Densities of states are of both spins, and are converged to about 5%, except beside narrow peaks and in dips. Those at the Fermi level are averaged over about 0.1 eV, so beside a steep edge they take in its tail.", "The rest of the states lies in shells that aren't named, such as most elements' outer s, or in no orbital, as between the atoms. Most metals' empty p shells aren't projected on, so their neighbours' counts and shares take in part of that weight."], "structure": {"cell": {"a": 5.362, "c": 3.349}, "sites": [["Ni", "2a", 0, 0, 0], ["Ru", "4h", 0.1746, 0.6746, 0.5], ["B", "4g", 0.3777, 0.8777, 0]], "relaxed_in": "r²SCAN", "starting_structure": "a calculated one from the Alexandria database"}, "values": {"filled_shells": {"Ni 3d": {"electrons_per_atom": 8.7, "centre_eV": -2.55, "lower_mark_eV": -5.0, "upper_mark_eV": -0.8}, "Ru 4d": {"electrons_per_atom": 7.2, "centre_eV": -3.61, "lower_mark_eV": -7.1, "upper_mark_eV": -0.7}, "B 2p": {"electrons_per_atom": 2.5, "centre_eV": -5.44, "lower_mark_eV": -9.0, "upper_mark_eV": -2.5}}, "states_at_the_fermi_level_per_eV_per_atom": 0.61, "mean_states_per_eV_per_atom_in_ranges_from_the_fermi_level": {"−1.5 to 0 eV": 0.77, "−0.3 to 0 eV": 0.64, "0 to 0.3 eV": 0.59, "0 to 1.5 eV": 0.58}, "shares_at_the_fermi_level_percent": {"Ru 4d": 60, "Ni 3d": 31, "B 2p": 6, "the rest": 3}, "states_at_the_fermi_level_per_eV_per_atom_of_its_element": {"Ni 3d": 0.94, "Ru 4d": 0.92, "B 2p": 0.093}}, "ground_state": {"method": "r²SCAN", "program": "our DFT code", "energy_above_hull_meV_per_atom": 81, "magnetic_order": "none"}, "notes_on_the_results": {"notes": ["Within 1.5 eV of the Fermi level the density of states, per eV and atom and averaged over about 0.1 eV, is highest (1.25) at the lower end of that range. Within 1.5 eV of the Fermi level it is lowest (0.33) at the upper end of that range."]}, "run_times": {"this_property": ["Our DFT code, r²SCAN single point with density of states (10 atoms, 539 k-points, 2,880-point k-mesh for the density of states): 9 s on 16 vCPUs (AMD EPYC)."]}}